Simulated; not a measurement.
{"material": "amorphous Zn₃₀In₂₆Sn₂₃Ga₂₁ oxide", "family": "amorphous oxide semiconductors", "design": {"base": "In", "second": "Zn", "second_percent": 30, "third": "Ga", "third_percent": 21, "fourth": "Sn", "fourth_percent": 23}, "nominal_atomic_percent": {"Ga": 8.52, "In": 10.55, "O": 59.43, "Sn": 9.33, "Zn": 12.17}, "method": "One cell of this glass, which learned potentials quenched from the melt and DFT then relaxed. One cell's values scatter about the glass's. Springs kept the hot anions from pairing. So fast a quench leaves more disorder than a real glass has, and the composition may really crystallise or unmix. VASP then calculated the cells in r²SCAN+rVV10 at one k-point, without spin. A cell counts as relaxed if no force is over 0.15 eV/Å. A learned potential proposes how the ions follow a strain or a field, and directions in which it slides are pinned. That can leave one cell's modulus a fifth too high. The moduli are Voigt's averages, an upper bound. Neighbours are counted within 1.32 times the cation's usual distance to its three nearest anions, and their means are over the cations. The mean bond length averages each kind of bond's median. The formation energy is from the elements' crystals and molecules, whose runs had their own cutoff and k-meshes, with no correction. The electrons' responses are plain r²SCAN's. The spectrum is of independent electrons on a finer mesh, with the empty bands raised by HSE06's shift. Tauc's line is fitted where α is 30,000 to 200,000 per cm, and no gap is given where it ends well below the cells' lowest transitions. The index is at 633 nm, from ε∞ in a finite field, with that spectrum's dispersion.", "check_against_measurements": {"summary": "Against measurements on dense films and bulk glasses of oxides and oxynitrides, this method's mean error, and its root-mean-square error in a change, were: density 1% low and 5% (45 cases); Young's modulus 18% low and 21% (29 cases); index 1% high and 3% (34 cases); dielectric constant κ 3% low and 37% (76 cases); Tauc gap 13% low and 23% (31 cases, and 1 with no value). Over amorphous materials of all sorts, they were 1% high and 2% for 50 bond lengths, and 1% high and 13% for 53 coordination numbers. No formation energy or thermal conductivity was compared.", "properties": {"density": {"bar": "met", "least_change_taken_as_resolved": "12%"}, "Young's modulus": {"bar": "missed, with an error in a change of 21% (23% among films), against a bar of 11% and 64% for predicting no change", "least_change_taken_as_resolved": "26%"}, "refractive index": {"bar": "missed, with an error in a change of 4.1% among films, against a bar of 3.5% and 19% for predicting no change", "least_change_taken_as_resolved": "7%"}, "dielectric constant κ": {"bar": "missed, with an error in a change of 37% (45% among films), against a bar of 15% and 90% for predicting no change", "least_change_taken_as_resolved": "57%"}, "mean bond length": {"bar": "missed, with an error in a change of 2.7% among films, against a bar of 2% and 22% for predicting no change", "least_change_taken_as_resolved": "4%"}, "mean coordination number": {"bar": "missed, with an error in a change of 13% (15% among films), against a bar of 10% and 69% for predicting no change", "least_change_taken_as_resolved": "17%"}}}, "atoms_in_the_cell": {"Ga": 9, "In": 11, "O": 60, "Sn": 9, "Zn": 12}, "density_g_per_cm3": 6.317, "mean_coordination": 5.073, "mean_bond_length_angstrom": 2.047, "formation_energy_ev_per_atom": -1.775, "failures": ["It gave no elastic constants. They came out unstable, which this method's noise can cause."], "structure_from_the_learned_potential": {"cubic_cell_side_angstrom": 10.752, "positions_angstrom": {"Ga": [[4.138, 3.456, 0.067], [9.404, 1.712, 5.54], [0.755, 6.725, 7.412], [1.168, 7.968, 3.685], [2.371, 1.991, 6.294], [1.216, 4.64, 1.411], [3.461, 6.806, 0.159], [4.252, 9.973, 5.666], [9.059, 8.227, 4.585]], "In": [[7.355, 10.438, 7.442], [5.106, 3.673, 5.662], [0.704, 7.72, 0.385], [6.872, 2.8, 3.189], [9.912, 9.875, 2.21], [5.55, 8.508, 2.408], [3.611, 2.719, 3.046], [4.678, 1.225, 8.365], [9.14, 2.453, 1.088], [3.034, 10.586, 0.157], [0.988, 2.431, 9.501]], "O": [[10.13, 6.05, 0.779], [8.662, 1.311, 7.19], [7.924, 8.9, 6.03], [8.28, 9.378, 3.357], [1.21, 0.39, 9.997], [5.533, 0.215, 6.678], [0.15, 0.669, 5.136], [3.913, 2.71, 7.085], [6.724, 1.183, 9.069], [5.428, 3.838, 1.829], [9.762, 6.33, 6.811], [6.698, 9.431, 0.799], [0.311, 4.734, 3.024], [7.166, 4.021, 7.553], [7.328, 1.488, 1.584], [8.489, 6.424, 4.379], [4.828, 6.814, 1.303], [0.976, 2.199, 7.429], [4.498, 8.28, 6.55], [2.862, 3.79, 1.425], [10.271, 1.137, 2.191], [2.596, 8.467, 10.372], [3.406, 6.385, 9.097], [2.78, 3.504, 9.485], [10.428, 9.778, 7.606], [0.127, 3.643, 0.237], [8.343, 4.091, 2.259], [5.369, 7.033, 3.986], [0.28, 6.613, 9.211], [0.054, 8.546, 5.13], [9.599, 3.594, 5.552], [9.451, 1.415, 9.868], [9.901, 3.794, 8.441], [3.816, 4.601, 4.21], [2.184, 6.68, 4.371], [7.055, 6.524, 6.777], [5.505, 9.666, 4.277], [2.402, 1.187, 2.314], [5.714, 7.579, 9.179], [5.453, 4.577, 9.957], [2.81, 0.22, 6.646], [8.155, 3.806, 10.361], [10.19, 7.611, 2.873], [1.629, 5.203, 6.768], [2.585, 9.449, 4.697], [9.892, 9.108, 0.226], [4.121, 10.111, 9.088], [8.048, 6.387, 9.273], [4.605, 5.378, 6.906], [4.453, 1.586, 10.556], [1.254, 9.164, 2.216], [8.223, 9.194, 8.945], [8.043, 1.472, 4.387], [1.88, 8.22, 7.32], [1.994, 6.288, 1.125], [7.551, 6.638, 1.294], [4.227, 9.958, 1.707], [5.139, 2.028, 4.227], [1.951, 2.759, 4.668], [6.833, 4.27, 4.751]], "Sn": [[6.038, 5.691, 8.359], [8.159, 2.609, 8.678], [7.322, 7.94, 10.448], [3.659, 8.289, 8.437], [8.241, 5.074, 5.917], [9.249, 5.841, 2.57], [1.108, 9.878, 6.202], [10.124, 10.346, 9.427], [9.661, 5.208, 9.818]], "Zn": [[1.738, 4.813, 4.458], [0.239, 3.899, 6.819], [4.853, 5.526, 2.813], [0.857, 1.573, 3.468], [7.046, 10.703, 4.149], [6.279, 7.848, 5.49], [3.846, 6.679, 5.325], [8.595, 7.687, 7.591], [6.783, 4.844, 0.75], [3.081, 4.701, 8.025], [6.208, 0.595, 0.345], [2.85, 10.216, 2.988]]}}, "structure_relaxed_by_dft": {"cubic_cell_side_angstrom": 10.733, "positions_angstrom": {"Ga": [[4.144, 3.452, 0.088], [9.398, 1.719, 5.528], [0.768, 6.714, 7.392], [1.169, 7.972, 3.678], [2.357, 1.985, 6.268], [1.203, 4.647, 1.419], [3.471, 6.799, 0.16], [4.235, 9.955, 5.663], [9.024, 8.221, 4.584]], "In": [[7.33, 10.44, 7.425], [5.112, 3.661, 5.659], [0.71, 7.717, 0.397], [6.857, 2.792, 3.174], [9.848, 9.848, 2.199], [5.617, 8.473, 2.406], [3.599, 2.705, 3.042], [4.65, 1.237, 8.365], [9.13, 2.454, 1.08], [3.023, 10.572, 0.186], [0.986, 2.423, 9.484]], "O": [[10.126, 6.037, 0.788], [8.65, 1.318, 7.179], [7.906, 8.908, 6.022], [8.205, 9.349, 3.338], [1.205, 0.375, 9.964], [5.511, 0.233, 6.673], [0.155, 0.657, 5.121], [3.895, 2.712, 7.066], [6.701, 1.197, 9.052], [5.406, 3.819, 1.811], [9.748, 6.32, 6.798], [6.723, 9.434, 0.795], [0.293, 4.735, 3.038], [7.139, 4.018, 7.534], [7.324, 1.489, 1.574], [8.465, 6.416, 4.379], [4.855, 6.782, 1.295], [0.961, 2.19, 7.413], [4.493, 8.263, 6.546], [2.84, 3.779, 1.432], [10.254, 1.118, 2.162], [2.591, 8.454, 10.347], [3.415, 6.365, 9.069], [2.787, 3.474, 9.468], [10.401, 9.743, 7.596], [0.129, 3.633, 0.234], [8.321, 4.088, 2.25], [5.382, 7.013, 3.985], [0.3, 6.593, 9.199], [0.042, 8.528, 5.132], [9.587, 3.602, 5.53], [9.427, 1.414, 9.848], [9.873, 3.795, 8.418], [3.811, 4.584, 4.215], [2.181, 6.673, 4.362], [7.051, 6.528, 6.778], [5.469, 9.651, 4.265], [2.437, 1.146, 2.268], [5.706, 7.58, 9.18], [5.451, 4.571, 9.935], [2.798, 0.214, 6.647], [8.137, 3.811, 10.344], [10.16, 7.612, 2.867], [1.646, 5.188, 6.731], [2.557, 9.427, 4.688], [9.84, 9.074, 0.216], [4.116, 10.104, 9.086], [8.045, 6.387, 9.263], [4.603, 5.374, 6.882], [4.446, 1.573, 10.561], [1.235, 9.164, 2.189], [8.197, 9.195, 8.919], [8.029, 1.474, 4.377], [1.884, 8.215, 7.31], [2.006, 6.29, 1.144], [7.548, 6.652, 1.313], [4.231, 9.851, 1.684], [5.136, 2.012, 4.223], [1.946, 2.733, 4.626], [6.828, 4.259, 4.735]], "Sn": [[6.015, 5.697, 8.345], [8.132, 2.615, 8.664], [7.335, 7.944, 10.425], [3.66, 8.282, 8.432], [8.223, 5.069, 5.913], [9.221, 5.838, 2.572], [1.098, 9.858, 6.2], [10.097, 10.328, 9.411], [9.648, 5.203, 9.803]], "Zn": [[1.725, 4.803, 4.459], [0.236, 3.903, 6.81], [4.821, 5.517, 2.811], [0.875, 1.513, 3.43], [7.002, 10.701, 4.165], [6.264, 7.846, 5.495], [3.843, 6.646, 5.321], [8.596, 7.692, 7.579], [6.769, 4.851, 0.754], [3.086, 4.668, 8.003], [6.199, 0.595, 0.337], [2.888, 10.16, 2.98]]}}, "run_times": ["melt and quench on the learned potential PET-MAD-S 1.6 (with VASP's single points, to correct its pressure), 6 runs (96 to 103 atoms): 2,614 to 5,480 s each on 16 vCPUs (AMD EPYC).", "r²SCAN+rVV10 relaxation in VASP, 6 runs (96 to 103 atoms): 838 to 2,167 s each on 16 vCPUs (AMD EPYC, Intel Xeon).", "r²SCAN response to a field in VASP, 4 runs (99 to 103 atoms): 2,622 to 4,084 s each on 16 vCPUs (AMD EPYC).", "r²SCAN+rVV10 force constants in VASP, 4 runs (99 to 103 atoms): 1,752 to 2,361 s each on 16 vCPUs (AMD EPYC, Intel Xeon).", "r²SCAN+rVV10 elastic constants in VASP, 5 runs (96 to 103 atoms): 2,151 to 3,887 s each on 16 vCPUs (AMD EPYC, Intel Xeon).", "HSE06 levels in VASP, 4 runs (99 to 103 atoms): 201 to 290 s each on 16 vCPUs (AMD EPYC, Intel Xeon).", "r²SCAN optical spectrum in VASP, 4 runs (99 to 103 atoms): 1,062 to 2,158 s each on 16 vCPUs (AMD EPYC, Intel Xeon).", "r²SCAN+rVV10 elastic constants in VASP, with no result: 2,840 s on 16 vCPUs (AMD EPYC)."]}